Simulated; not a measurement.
{"subject": "Diffusion of one Ti adatom on Al(110)", "series": ["Adatoms on Al(110), in which the adatom changes", "Ti adatoms on metals' fcc (110) faces, in which the substrate's metal changes"], "substrate": "The cell has Al₈₄ and one adatom, in 11.28 × 11.97 Å at 90°, and is 24.0 Å high. It was cut from the fcc crystal (a = 3.990 Å in r²SCAN+rVV10), with close-packed rows along x, and its lowest 36 atoms are held. The clean slab was relaxed in each semilocal method, also from one random shake, which found nothing lower by over 0.02 eV. No other reconstruction was tried, whatever the real face does.", "method": {"r²SCAN+rVV10": "Plane-wave PAW in the DFT code, with a cutoff of 450 eV (the middle of a smooth one), 3 × 3 k-points centred on Γ, Gaussian smearing of 0.15 eV extrapolated to zero, and a dipole correction. Spin is collinear, with a free moment. Each site and saddle is converged to 0.03 eV/Å on DFT's own forces, and each saddle's DFT curvature along its path is negative or nearly zero, unless a doubt says otherwise. Forces had an SCF tolerance of 1e-6 eV an atom, which is looser than the default. Each energy had the default, and the program's search for lower electronic states.", "PBEsol": "Converged in the same way at its own lattice constant (+0.6%), with a cutoff of 420 eV. Its points began at r²SCAN+rVV10's, and it had no search of its own for other sites or paths.", "RPBE": "Converged in the same way at its own lattice constant (+1.9%), with a cutoff of 420 eV. Its points began at r²SCAN+rVV10's, and it had no search of its own for other sites or paths.", "search": "The learned potential PET-MAD-S v1.6.0, corrected to this case's 29 r²SCAN+rVV10 points, proposed the structures. From 7 unlike places it found 1 site and traced 2 paths between sites, and 2 exchanges with one surface atom, of which DFT followed the lowest if it came within about 0.6 eV of the hops. Every energy here is DFT's, but which sites a saddle joins, and the stability of each point in other directions, rest on that corrected potential.", "left_out": "The energies have no zero-point or thermal part, and no spin–orbit coupling. The cell is neutral, and the surface has no defects but those named."}, "known_errors": ["Against 87 measured barriers on flat faces, mostly of metals, r²SCAN+rVV10's median error is 26% (0.08 eV), more often too high than too low, which misses our mark of 20%. Between cases that share an adatom or a substrate and differ by over 0.1 eV, it has the right order in 169 of 186 pairs, with a mean error of 47% of the mean difference. The measurements have errors too, and those of different laboratories sometimes differ severalfold. On the 67 that all three have, the median errors are 25% in r²SCAN+rVV10, 26% in PBEsol and 19% in RPBE.", "Against 26 measured adsorption energies of metal atoms, nearly all on metals, r²SCAN+rVV10's median error is 26% (0.53 eV; always guessing the measured median gives 15%), and it binds too strongly in 21. That misses our mark of 10%.", "A harder search from other starts, begun on another potential, was made for 24 random cases of this sort. It changed none of 31 barriers by over 0.03 eV, and 2 more had a value in only one of the searches. Rearranged structures are only met by chance, and it met one over 0.1 eV below the usual search's lowest in 1 of those cases. In one its lowest site was 1.6 eV (20%) higher.", "In 15 random cases on flat metals, two more layers with a finer k-mesh and more vacuum changed barriers by a mean of 0.01 eV (2% of their mean size) and at most 0.03 eV, and adsorption energies by a mean of 0.04 eV (1% or less of their mean size) and at most 0.14 eV. In 1 case the larger cell gave no barrier. In one more the two cells' lowest sites were unlike structures, 2.8 eV apart.", "In 11 random cases on flat metals, a wider cell changed barriers by a mean of 0.01 eV (3% of their mean size) and at most 0.07 eV, and adsorption energies by a mean of 0.04 eV (1% of their mean size) and at most 0.11 eV. In one more the two cells' lowest sites were unlike structures, 1.1 eV apart."], "meanings": "An adsorption energy is from the clean slab and the free atom, and is negative where the atom binds. A barrier for hopping is the highest saddle on the lowest route that was found from the adatom's lowest site to a copy of it, less that site's energy. A structure counts as rearranged, and not as a site, if an atom of the slab has left its place, or if the adatom lies over 2 Å below where it would touch the slab from above (by covalent radii). In an exchange the adatom takes a surface atom's place, and that atom becomes the adatom. Its barrier also counts from the lowest site.", "doubts": ["Some of these results are doubtful; see the notes after them."], "energies_eV": {"barrier for hopping, in any other direction": {"r²SCAN+rVV10": 1.773, "PBEsol": 1.804, "RPBE": 1.587}, "barrier for exchange with a surface atom": {"r²SCAN+rVV10": 0.184, "PBEsol": 0.075, "RPBE": 0.129}, "adsorption energy": {"r²SCAN+rVV10": -4.088, "PBEsol": -4.943, "RPBE": -4.129}, "energy after an exchange, from the adatom's lowest site": {"r²SCAN+rVV10": -1.159}, "adsorption energy in the rearranged structure": {"r²SCAN+rVV10": -5.246}}, "not_found": ["r²SCAN+rVV10 has no barrier for hopping in the easiest direction, as it didn't converge on a saddle at the top of the path."], "agreement_between_methods": ["The adsorption energy spans 0.855 eV among these 3 methods, or 19% of their mean size.", "They agree on the sign of each energy that more than one of them gives."], "rates_per_second": {"about": "At 25, 100, 250 and 400 °C, for crossing one copy of that saddle from the site that its barrier counts from, by transition-state theory with no tunnelling or recrossing. Every method takes r²SCAN+rVV10's prefactors, which treat the adatom alone, on a held slab, as a quantum harmonic oscillator. The prefactors haven't been checked against measurements, and an error of 0.1 eV in a barrier changes a rate 49-fold at 25 °C and 5.6-fold at 400 °C.", "hopping, in any other direction": {"prefactor": "7.7e12, 7.6e12, 7.4e12, 7.4e12 (from vibrations of 4.3, 6.1 and 6.2 THz at the site, and 4.6 and 4.8 THz across the saddle)", "r²SCAN+rVV10": "8.3e-18, 8.6e-12, 6.2e-5, 3.9e-1", "PBEsol": "2.5e-18, 3.3e-12, 3.1e-5, 2.3e-1", "RPBE": "1.2e-14, 2.8e-9, 3.8e-3, 9.7e0", "fastest_over_slowest": "4.7e3, 8.5e2, 1.2e2, 42"}, "exchange with a surface atom": {"prefactor": "7.7e12, 7.6e12, 7.4e12, 7.4e12 (assumed to be that for hopping in any other direction, so these rates may be tenfold off or more)", "note": "The barrier is under 3 kT from 25 °C in PBEsol, and from 250 °C in RPBE. The motion is then no longer by separate hops, and the rate is only a scale.", "r²SCAN+rVV10": "6.0e9, 2.5e10, 1.3e11, 3.1e11", "PBEsol": "4.2e11, 7.3e11, 1.4e12, 2.0e12", "RPBE": "5.1e10, 1.4e11, 4.3e11, 8.0e11", "fastest_over_slowest": "70, 30, 11, 6.5"}}, "routes_in_r²SCAN+rVV10": {"barrier for hopping, in any other direction": "The route runs across the close-packed rows. On the corrected potential the route has 1 move, of 4.0 Å, and advances by (0.0, -4.0) Å.", "barrier for exchange with a surface atom": "On the corrected potential the Al atom that is pushed out ends 5.1 Å from where the adatom was, across the close-packed rows."}, "sites_and_saddles_in_r²SCAN+rVV10": {"lowest site": {"place": "a hollow of the trough", "nearest_neighbours_A": "1 Al at 2.61, 4 Al at 2.70", "height_over_the_clean_slab's_outermost_atom_A": 1.28, "most_displaced_atom_of_the_slab": "Al, by 0.12 Å", "adatom's_Bader_charge_e": 0.57, "adatom's_Hirshfeld_moment_muB": 0.39, "cell's_moment_muB": 0.17, "change_in_the_work_function_eV": -0.33, "atoms_around_the_adatom_A": "Ti 0.00 0.00 0.00; Al -0.01 0.00 -2.61; Al 1.43 1.97 -1.16; Al 1.43 -1.97 -1.16; Al -1.45 1.96 -1.16; Al -1.45 -1.96 -1.16; Al 2.82 0.00 -2.56; Al -2.83 0.00 -2.57"}, "saddle of the hop in another direction": {"energy_over_the_lowest_site_eV": 1.773, "place": "a short bridge, on a row", "nearest_neighbours_A": "2 Al at 2.62", "height_over_the_clean_slab's_outermost_atom_A": 2.12, "most_displaced_atom_of_the_slab": "Al, by 0.28 Å", "adatom's_Bader_charge_e": 0.5, "adatom's_Hirshfeld_moment_muB": 2.29, "cell's_moment_muB": 2.31, "change_in_the_work_function_eV": -0.55, "adatom's_rough_share_of_the_motion_along_the_path": 0.85, "atoms_around_the_adatom_A": "Ti 0.00 0.00 0.00; Al 1.67 0.00 -2.02; Al -1.67 0.00 -2.02; Al 0.00 1.89 -3.23; Al 0.00 -1.89 -3.23; Al -1.42 3.96 -2.10; Al 1.42 3.96 -2.10; Al 1.42 -3.96 -2.10; Al -1.42 -3.96 -2.10"}, "saddle of the exchange": {"energy_over_the_lowest_site_eV": 0.184, "nearest_neighbours_A": "1 Al at 2.60, 1 Al at 2.64, 1 Al at 2.68, 1 Al at 2.80, 1 Al at 2.84, 1 Al at 3.03", "height_over_the_clean_slab's_outermost_atom_A": 0.91, "most_displaced_atom_of_the_slab": "Al, by 0.96 Å, with its neighbours 1 Al at 2.65, 1 Ti at 2.68, 1 Al at 2.69 Å", "adatom's_Bader_charge_e": 0.69, "adatom's_Hirshfeld_moment_muB": 1.43, "cell's_moment_muB": 1.62, "change_in_the_work_function_eV": -0.1, "adatom's_rough_share_of_the_motion_along_the_path": 0.35, "atoms_around_the_adatom_A": "Ti 0.00 0.00 0.00; Al -0.88 0.28 -2.43; Al 0.67 2.41 -0.83; Al 0.65 -2.56 -0.45; Al -2.13 -1.60 -0.86; Al 1.91 0.26 -2.08; Al -2.13 2.02 -0.78; Al 3.34 -1.75 -0.87; Al 0.58 -1.74 -3.62"}, "end of the exchange": {"energy_over_the_lowest_site_eV": -1.159, "nearest_neighbours_A": "2 Al at 2.71, 1 Al at 2.75, 1 Al at 2.78, 1 Al at 2.82, 2 Al at 2.84, 1 Al at 2.85", "height_over_the_clean_slab's_outermost_atom_A": 0.05, "most_displaced_atom_of_the_slab": "Al, by 2.94 Å, with its neighbours 1 Al at 2.61, 1 Al at 2.68, 1 Al at 2.71, 1 Ti at 2.75, 1 Al at 2.77 Å", "place": "in the place of the atom that it pushed out", "adatom's_Hirshfeld_moment_muB": 0.66, "cell's_moment_muB": 0.8, "change_in_the_work_function_eV": 0.11, "atoms_around_the_adatom_A": "Ti 0.00 0.00 0.00; Al -1.46 -1.76 -1.46; Al 1.49 -1.73 -1.46; Al -1.58 -1.83 1.31; Al -0.02 0.23 -2.77; Al -1.40 2.14 -1.19; Al 1.39 2.15 -1.22; Al -2.84 0.18 0.00; Al 2.84 0.17 -0.02; Al 0.11 -3.49 0.06; Al -2.84 0.25 -2.84; Al 2.85 0.27 -2.85"}}, "clean_surface": {"work_function_eV": {"r²SCAN+rVV10": 4.03, "PBEsol": 4.01, "RPBE": 3.91}}, "free_atom": {"moment_muB": {"r²SCAN+rVV10": 4.0, "PBEsol": 4.0, "RPBE": 3.7}, "note": "Each is that method's lowest state, while the real atom has 2 unpaired electrons (by ASE's table)."}, "notes_on_the_results": {"doubts": ["The search met a structure in which the atom has gone beneath the surface, or displaced or reacted with its atoms, and which is 1.16 eV lower in r²SCAN+rVV10. So any barriers are those of a metastable adatom. In r²SCAN+rVV10 that structure is the exchange's end."]}, "run_times": ["r²SCAN+rVV10 relaxation of a bulk metal in the DFT code (1 atoms): 7 s on 8 vCPUs (AMD EPYC).", "r²SCAN+rVV10 relaxation of a clean slab (84 atoms): 137 s on 16 vCPUs (AMD EPYC).", "search for sites and paths on the learned potential PET-MAD-S v1.6.0 (85 atoms): 264 s on 8 vCPUs (AMD EPYC).", "r²SCAN+rVV10 single points that steer the search in the DFT code, 5 runs (85 atoms): 11 to 19 s each on one H100.", "search for sites and paths on the learned potential PET-MAD-S v1.6.0, corrected to the DFT points so far, 3 runs (85 atoms): 195 to 594 s each on 8 vCPUs (AMD EPYC, Intel Xeon).", "r²SCAN+rVV10 points that settle a minimum, and its search for lower states, in the DFT code, 2 runs (85 atoms): 29 to 47 s each on one H100.", "r²SCAN+rVV10 points that settle a saddle, and its search for lower states, in the DFT code, 4 runs (85 atoms): 40 to 238 s each on one H100.", "r²SCAN+rVV10 single point of a clean slab, with the search for lower states, in the DFT code (84 atoms): 140 s on 16 vCPUs (AMD EPYC).", "r²SCAN+rVV10 states of a free atom in the DFT code (1 atoms): 146 s on 8 vCPUs (AMD EPYC).", "r²SCAN+rVV10 single points for the adatom's vibrations in the DFT code, 2 runs (85 atoms): 33 to 51 s each on one H100.", "PBEsol relaxation of a bulk metal in the DFT code (1 atoms): 5 s on 8 vCPUs (AMD EPYC).", "PBEsol relaxation of a clean slab, 2 runs (84 atoms): 12 to 55 s each on 16 vCPUs (AMD EPYC).", "PBEsol single point of a clean slab, with the search for lower states, in the DFT code (84 atoms): 99 s on 16 vCPUs (AMD EPYC).", "PBEsol states of a free atom in the DFT code (1 atoms): 24 s on 8 vCPUs (AMD EPYC).", "PBEsol points that settle a minimum, and its search for lower states, in the DFT code (85 atoms): 28 s on one H100.", "PBEsol points that settle a saddle, and its search for lower states, in the DFT code, 2 runs (85 atoms): 45 to 48 s each on one H100.", "RPBE relaxation of a bulk metal in the DFT code (1 atoms): 6 s on 8 vCPUs (AMD EPYC).", "RPBE relaxation of a clean slab, 2 runs (84 atoms): 13 to 66 s each on 16 vCPUs (AMD EPYC).", "RPBE single point of a clean slab, with the search for lower states, in the DFT code (84 atoms): 122 s on 16 vCPUs (AMD EPYC).", "RPBE states of a free atom in the DFT code (1 atoms): 65 s on 8 vCPUs (AMD EPYC).", "RPBE points that settle a minimum, and its search for lower states, in the DFT code (85 atoms): 24 s on one H100.", "RPBE points that settle a saddle, and its search for lower states, in the DFT code, 2 runs (85 atoms): 37 to 47 s each on one H100."]}